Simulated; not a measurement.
{"formula": "TaW3", "space_group": "Fm-3m", "property": "Raman spectrum", "method": {"name": "harmonic modes at Γ, from force constants by perturbation theory in r²SCAN", "program": "The DFT code, with our own scripts for the modes and their symmetries", "known_error": "In our tests on 8 metals, half of 23 measured Raman lines were met within 2.1%, but three were 13 to 15% off."}, "notes": ["The lines' areas aren't calculated.", "The k-points can move a metal's low modes far: in our tests a denser mesh raised one by half in one metal, and made a large imaginary one real in another.", "The values leave out spin–orbit coupling."], "caution": "Some of these results are doubtful; see the notes after them.", "structure": {"cell": {"a": 6.39}, "sites": [["Ta", "4a", 0, 0, 0], ["W", "4b", 0.5, 0.5, 0.5], ["W", "8c", 0.25, 0.25, 0.25]], "relaxed_in": "r²SCAN", "starting_structure": "an ordered model of a disordered alloy, made by putting other elements into a structure from the Materials Project or the Crystallography Open Database and relaxing it with the learned potential PET-OMat"}, "values": {"lines_allowed_by_symmetry": 1, "strongest_line_cm-1": 177, "strongest_line_percent_of_area": null, "strongest_line_efficiency_1e-9_per_cm_per_sr": null, "total_efficiency_1e-9_per_cm_per_sr": null, "lines": [{"frequency_cm-1": 177, "symmetry": "T2g", "kinetic_energy_and_motion": "W 100%"}], "optical_modes_by_where_symmetry_allows_them": {"Raman": "T2g", "infrared": "2T1u"}}, "ground_state": {"method": "r²SCAN", "program": "dft", "energy_above_hull_meV_per_atom": 6, "magnetic_order": "none"}, "notes_on_the_results": {"notes": ["In r²SCAN the crystal has no gap, so any laser would be in resonance.", "A separate calculation of its harmonic spectrum, by frozen waves, found no imaginary mode at its own wavevectors."]}, "run_times": {"this_property": ["r²SCAN DFPT Γ-point phonons with their ground state (4 atoms, 15×15×15 k-mesh): 1.9 min on 16 vCPUs (AMD EPYC)."]}}